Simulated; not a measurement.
{"formula": "MnAuZn6", "space_group": "P4/mmm", "property": "magnetic ground state among collinear orders", "method": {"name": "r²SCAN", "program": "dft", "known_error": "On metals of V to Ni other than oxides and halides in our tests, it told rightly whether a magnet has a net moment or is an antiferromagnet in 82 of 96, made strong magnets' net moments 14% too large on average, and gave moments to 13 of 22 that have no magnetic order. Its competing phases and elements may have used any of our builds. Put on one zero, their energies agreed within 0.13 meV per atom in nine of ten, but about one magnetic run in fifty ended in another state."}, "notes": ["The moments are spins alone, and a site's is that within a sphere whose radius is about 0.4 of its atom's shortest bond.", "A label such as Zn1 counts that element's sites, in the structure's order.", "The values with spin–orbit coupling rest on a further run, with no atom moved and the spins started along c. All the others leave it out.", "Moments that are too large can reverse the polarisation's sign, as they do in iron.", "In our tests r²SCAN made most magnetic metals' net moments too large, a few by over half. A weak moment can be several times too large, and even a large one may not be real."], "caution": "Some of these results are doubtful; see the notes after them.", "values": {"magnetic_order": "ferromagnetic", "kind_of_order_is_decided_in_this_method": true, "net_moment_μB_per_formula_unit": 3.53, "magnetisation_T": 0.36, "site_moments_μB": {"Mn": 3.59, "Zn1": -0.06}, "spin_polarisation_at_fermi_level_percent": -22, "with_spin_orbit": {"sizes_of_spin_moments_μB": {"Mn": 3.58}, "net_spin_moment_μB_per_formula_unit": 3.5}, "without_it_on_the_same_k_points": {"sizes_of_spin_moments_μB": {"Mn": 3.57}, "net_spin_moment_μB_per_formula_unit": 3.48}, "list_of_orders": [{"order": "spins opposed in all of the Mn–Mn pairs at 3.96 Å and none at 7.32 Å", "energy_meV_per_magnetic_atom": -2.9}, {"order": "parallel spins", "energy_meV_per_magnetic_atom": 0}, {"order": "spins opposed in none of the Mn–Mn pairs at 3.96 Å and half at 7.32 Å", "energy_meV_per_magnetic_atom": 19.1}, {"order": "spins opposed in none of the Mn–Mn pairs at 3.96 Å and all at 7.32 Å", "energy_meV_per_magnetic_atom": 27}]}, "structure": {"cell": {"a": 3.954, "c": 7.344}, "sites": [["Mn", "1a", 0, 0, 0], ["Au", "1b", 0, 0, 0.5], ["Zn", "1c", 0.5, 0.5, 0], ["Zn", "1d", 0.5, 0.5, 0.5], ["Zn", "4i", 0, 0.5, 0.2437]], "relaxed_in": "r²SCAN", "starting_structure": "a calculated one from the Alexandria database"}, "ground_state": {"method": "r²SCAN", "program": "dft", "energy_above_hull_meV_per_atom": 33}, "notes_on_the_results": {"notes": ["By their coarse meshes of k-points, the list's energies can be several meV off.", "The polarisation is averaged over about 0.1 eV, and is negative since it favours the minority spin.", "This is the lowest state found from seven collinear starts. The list's distances and energies, per Mn, are from rougher runs with fewer k-points, on the structure relaxed from parallel spins. With the two compared states relaxed and with the full k-points, the best other state lies 12.6 meV per Mn higher. The list leaves out further states, from +82 up."]}}